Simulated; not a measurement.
{"formula": "Y8MgAg2", "space_group": "C2/m", "property": "plasma frequency and Fermi velocity", "method": {"name": "r²SCAN", "program": "The DFT code and BoltzTraP2 26.3.1", "known_error": "In our tests on 28 metals, its plasma frequencies missed the measured ones by 13% in the median and were mostly too high, most of all in the magnets Fe and FeSn, at 1.7 and 2.6 times the measured."}, "notes": ["BoltzTraP2 interpolated the bands from 1403 irreducible k-points. The sums over the Fermi surface are at 300 K, without spin–orbit coupling. The plasma frequency is Drude's, unscreened. All electrons are taken to have one mean free path λ, which isn't calculated. Correlations that make electrons heavier are left out.", "These are the figures of the magnetic order that is given, and can change much with that order."], "caution": "The crystal's structure or ground state is in some doubt; see the notes after the results.", "values": {"plasma_frequency_eV": 1.54, "rms_fermi_velocity_1e5_m_per_s": 1.93, "resistivity_times_mean_free_path_1e-16_ohm_m2": 43.3, "lowest_plasma_frequency_eV": 1.44, "highest_plasma_frequency_eV": 1.6, "resistivity_times_mean_free_path_along_best_axis_1e-16_ohm_m2": 39.3, "resistivity_times_mean_free_path_along_worst_axis_1e-16_ohm_m2": 48.8, "spin_polarisation_of_current_percent": -7}, "structure": {"cell": {"a": 17.938, "b": 5.276, "c": 7.129, "beta": 108.83}, "sites": [["Y", "4i", 0.0954, 0, 0.4699], ["Y", "4i", 0.1741, 0, 0.9785], ["Y", "4i", 0.3087, 0, 0.6947], ["Y", "4i", 0.4681, 0, 0.2231], ["Mg", "2a", 0, 0, 0], ["Ag", "4i", 0.3175, 0, 0.2975]], "relaxed_in": "r²SCAN", "starting_structure": "a calculated one from the Alexandria database"}, "ground_state": {"method": "r²SCAN", "program": "dft", "energy_above_hull_meV_per_atom": 35, "magnetic_order": "ferromagnetic", "kind_of_order_is_decided_in_this_method": false}, "notes_on_the_results": {"notes": ["The plasma frequency is 1.60 eV along b, 1.57 at 31° from the normal to the ab plane and 1.44 at 13° from [10−1], with a root mean square of 1.54.", "The resistivity times λ is 39.3 × 10⁻¹⁶ Ω m² along b, 42.8 at 26° from the normal to the ab plane and 48.8 at 8° from [10−1], with a harmonic mean of 43.3.", "The mean plasma frequency is 1.05 eV for the majority spin and 1.12 eV for the minority spin, which add in squares. In these sums the two spins have 0.41 and 0.30 states per eV and atom, with root-mean-square velocities of 1.73 and 2.17 × 10⁵ m/s. With one relaxation time, the current's spin polarisation is 7%, in favour of the minority spin.", "The remaining notes are on the crystal's structure and ground state.", "The crystal's relaxation moved far from the starting structure.", "The magnetic order is undecided, since the lowest states are too close to rank with confidence. DFT often gives a metal weak moments that the real one lacks, so this one's may not be real."]}, "run_times": {"this_property": ["r²SCAN single point with band energies, 8 runs (11 atoms, 315 k-points, spin-polarised): from 34 s (bands at 195 k-points) to 89 s (bands at 701 k-points) on 16 vCPUs (AMD EPYC), summing to 8.5 min.", "BoltzTraP2, band interpolation and Boltzmann transport, 4 runs (11 atoms): from 5 s (17 bands, 195 irreducible k-points) to 16 s (17 bands, 1,403 irreducible k-points) on 4 vCPUs (AMD EPYC), summing to 35 s.", "Together these used 2.3 vCPU-hours."]}}